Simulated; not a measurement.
{"subject": "A step of wet etching: the Si–O bond of Si(CH₃)(OH)₂–OSiH₃, attacked in water by HF₂⁻, with 1 further water molecule", "context": "The cluster is a free molecule that stands for one site of a low-k organosilicate, with no lattice to hold it. The etchant is met in buffered and dilute HF. Clusters and etchants are crossed systematically, so this needn't be a workable etch, and one step's rate isn't a film's etch rate.", "cluster_smiles": "C[Si:1](O)(O)[O:2][SiH3]", "etchant_smiles": "[F-:3].F", "numbered_atoms": "1 is the centre, 2 leaves it, and 3 or an atom like it attacks. Protons on N, O, S and halogens are free to move, so the names are of the starting forms.", "total_charge": -1, "method": {"search": "A learned potential (OrbMol-v2), with a correction for the solvent that we fitted to DFT, searched at random for the complexes, intermediates and saddles, with protons passing directly or by way of the other molecules. It kept only paths on which the named etchant breaks the named bond, though a water may bind the centre too, and which leave the cluster's other bonds whole. So an attack by another of the molecules, on another bond or on a capping group may be faster. Most of that search ran on a quicker network that we taught to copy the potential, which then refined the lowest. All structures are closed shells, so no path by way of radicals, or of the solid's own electrons and holes, was searched.", "structures_and_vibrations": "B3LYP-D4 in PySCF, in a C-PCM continuum of water with SMD's radii (but at least 2 Å for metals), then converged the lowest candidates, followed each saddle downhill to both its ends by relaxations in short steps, and gave the vibrations, by differences of its forces. Its basis is def2-SVP on H to F, and def2-TZVP on heavier atoms without the main groups' f functions, with diffuse functions on N, chalcogens and halogens. Every structure, vibration and energy here is from DFT or beyond. ", "energies": "Final energies are single points by PySCF, in the def2-TZVPD basis with density fitting, in SMD's continuum of water at 25 °C, with SMD18's radii for Br and I and at least 2 Å for each metal. Elements past Kr have def2's scalar-relativistic core potentials, and there is no other relativity, no spin–orbit coupling and no counterpoise correction. The second continuum is C-PCM, with 1.2 times the van der Waals radii (1.32 Å for H, and at least 2.4 Å for metals) and no surface tensions. The values in a vacuum are on the same structures. There most ions with two or more negative charges don't bind their last electrons, which only the basis holds in. CCSD(T) is a composite estimate of its basis limit in a vacuum, with ωB97M-V's solvation energy added: Hartree–Fock in quadruple zeta, MP2's correlation extrapolated from triple and quadruple zeta (both by PySCF), and Psi4's DLPNO-CCSD(T) less its local MP2 in triple zeta, with its normal cut-offs, but for a tight one on pairs and looser ones on triples. The bases are jun-cc-pV(n+d)Z for H, B to F and Al to Cl, cc-pwCVnZ for the d block, and aug-cc-pwCVnZ less its highest diffuse shell for the heavier p block, with core potentials from Cu on. The d block's outer cores and the heavier p block's d shells are correlated, and other cores are frozen. On 14 small reactions of ours, the local approximation was 0.014 eV (0.6% of their mean size) from canonical CCSD(T) on average, and at most 0.04 eV (3%), and bound every complex a little too weakly.", "charges_and_bond_orders": "Charges, Wiberg's bond orders (both in intrinsic atomic orbitals) and frontier levels are ωB97M-V's in SMD. Atoms are numbered by their lines in that point's own structure, and angles are in degrees.", "free_energies": "A free energy adds to each method's energy the zero-point and thermal terms of a rigid rotor and harmonic oscillator, with Grimme's free-rotor entropy for soft modes, at 1 mol/L. Each state is the lowest arrangement that was found for it, with no symmetry number or entropy of conformers, so values are for one bond. Changes of conformer and of hydrogen bonds, the moves of protons away from an intermediate's centre or within the reactants' and products' complexes, and a metal's uptake of water are all taken to be fast.", "barriers_and_rates": "The barrier is the largest rise in free energy along the path, from the separate reactants, their complex, or any intermediate that is reached before that rise's top. B3LYP-D4, with estimated thermal terms, judges which minima off the path are so reached. But where such a minimum seemed deep enough to raise the barrier, and its way in lay within about 30 kJ/mol of that top, ωB97M-V at 25 °C settles it for all methods. Every method's barrier is along the path that is lowest by ωB97M-V, which needn't be its own lowest. Rates are Eyring's, with no tunnelling or recrossing. The continuum is that of pure water at 25 °C at every temperature, which is a rough stand-in for a hot or concentrated bath, and its own entropy is counted in the energy. Bringing molecules together costs a gas's entropy here, so a barrier from the separate reactants probably grows too fast with temperature, by roughly 15 kJ/mol in 100 K, and these rates give no reliable activation energy."}, "known_errors": "These calculations missed their check against measurements, in every method. On 31 measured rates of molecules in water, ωB97M-V's barriers are 13 kJ/mol (17%) off on average, which is over a hundredfold in rate. It orders 49 of 53 clearly different pairs of molecules' rates rightly, but its differences are about as far off as the measured ones are large. Against 19 etch rates of Si, Ge and their compounds, each taken as one site's barrier, it's 27 kJ/mol (30%) off, and orders only 16 of 21 clear pairs rightly, so it doesn't predict selectivities. Its 22 activation energies are 30 kJ/mol (51%) too low on average. No molecule tested an oxidation, fluoride's attack on Si, or any bond of Si or Ge but Si–O, and nothing tested HfO₂, ZrO₂, a low-k film or any III–V compound but AlN. For Si–O bonds, ωB97M-V's barriers are 13 kJ/mol (19%) too high on average for four methylsiloxanes with H₃O⁺ and OH⁻, but 30 (30%) too low against six etch rates of silica. The continuum alone hydrates a small ion too weakly, so with few waters the separate reactants lie too high, by tens of kJ/mol where there are none, and the levels above them are too low. The barrier can still be much higher, with so little water to carry a proton or hydrate the group that leaves. In our own tests, three new searches in place of the one, with an earlier and less thorough way of following them up, moved 102 barriers by 4 kJ/mol (6%) on average, 13 of them by over 10, and by at most 26. Converging and vibrating the structures again in a triple-zeta basis on every atom moved 21 smaller cases' barriers by 1.2 kJ/mol (1.4%) on average, and by at most 4. The forces leave out the grid's response. Adding it, on a finer grid, moved 34 structures' free energies by 0.3 kJ/mol on average (0.4% of a typical barrier), and by at most 3.", "separate_reactants": {"about": "The zero of every level is the cluster alone at 1 mol/L, and the etchant together with its waters at 1 mol/L, each in the continuum.", "cluster": {"centre": "Si2", "centre's_charge": 1.86, "centre's_neighbours": [{"atoms": "Si2–O5", "group": "O(Si), which leaves", "length_ang": 1.635, "bond_order": 0.72, "charge": -1.02, "hydrogen_bonds_accepted": 0}, {"atoms": "Si2–C1", "group": "CH₃", "length_ang": 1.839, "bond_order": 0.8, "charge": -0.94, "angle_from_the_leaving_atom": 112}, {"atoms": "Si2–O3", "group": "OH", "length_ang": 1.648, "bond_order": 0.75, "charge": -0.91, "hydrogen_bonds_accepted": 0, "angle_from_the_leaving_atom": 110}, {"atoms": "Si2–O4", "group": "OH", "length_ang": 1.653, "bond_order": 0.74, "charge": -0.92, "hydrogen_bonds_accepted": 0, "angle_from_the_leaving_atom": 104}], "highest_filled_eV": -10.98, "lowest_empty_eV": 0.73}, "etchant_with_its_waters": {"molecules": "HF₂⁻ + H₂O", "highest_filled_eV": -11.22, "imaginary_modes_counted_as_real_per_cm": ["16i"]}}, "mechanism": "associative: the centre takes a new group, and the bond breaks afterwards", "lowest_path_found": [{"point": "the reactants' complex", "molecules": "Si₂CH₈O₃ + HF₂⁻ + H₂O", "free_energy_at_25_C_kJ_per_mol": {"ωB97M-V": 8.5, "PBE0-D3(BJ)": 5.2, "r²SCAN-D4": 1.1, "LC-ωPBE-D3(BJ)": 11.6, "CCSD(T)": 11.4, "ωB97M-V in C-PCM": 7.4}, "energy_without_thermal_terms_by_ωB97M-V_kJ_per_mol": -47.0, "centre": "Si2", "centre's_charge": 1.83, "centre's_neighbours": [{"atoms": "Si2–O5", "group": "O(Si), which leaves", "length_ang": 1.649, "bond_order": 0.7, "charge": -1.02, "hydrogen_bonds_accepted": 0}, {"atoms": "Si2–C1", "group": "CH₃", "length_ang": 1.842, "bond_order": 0.81, "charge": -0.94, "angle_from_the_leaving_atom": 111}, {"atoms": "Si2–O3", "group": "OH", "length_ang": 1.641, "bond_order": 0.77, "charge": -0.95, "hydrogen_bonds_accepted": 0, "angle_from_the_leaving_atom": 107}, {"atoms": "Si2–O4", "group": "OH", "length_ang": 1.643, "bond_order": 0.77, "charge": -0.95, "hydrogen_bonds_accepted": 0, "angle_from_the_leaving_atom": 109}]}, {"point": "saddle 1", "what": "Between the two ends of its descents, Si2–F8 forms.", "unstable_mode_per_cm": "125i", "that_mode_mostly_changes": ["Si2–F8"], "free_energy_at_25_C_kJ_per_mol": {"ωB97M-V": 52.6, "PBE0-D3(BJ)": 58.8, "r²SCAN-D4": 49.8, "LC-ωPBE-D3(BJ)": 61.5, "CCSD(T)": 56.2, "ωB97M-V in C-PCM": 55.4}, "energy_without_thermal_terms_by_ωB97M-V_kJ_per_mol": -5.9, "centre": "Si2", "centre's_charge": 1.81, "centre's_neighbours": [{"atoms": "Si2–O5", "group": "O(Si), which leaves", "length_ang": 1.7, "bond_order": 0.61, "charge": -1.04, "hydrogen_bonds_accepted": 0}, {"atoms": "Si2–C1", "group": "CH₃", "length_ang": 1.864, "bond_order": 0.77, "charge": -0.93, "angle_from_the_leaving_atom": 101}, {"atoms": "Si2–O3", "group": "OH", "length_ang": 1.673, "bond_order": 0.72, "charge": -0.92, "hydrogen_bonds_accepted": 0, "angle_from_the_leaving_atom": 96}, {"atoms": "Si2–O4", "group": "OH", "length_ang": 1.674, "bond_order": 0.71, "charge": -0.92, "hydrogen_bonds_accepted": 0, "angle_from_the_leaving_atom": 96}, {"atoms": "Si2–F8", "group": "F", "length_ang": 2.136, "bond_order": 0.24, "charge": -0.69, "hydrogen_bonds_accepted": 1, "angle_from_the_leaving_atom": 175}]}, {"point": "intermediate 1", "what": "an adduct", "molecules": "Si₂CH₈O₃F⁻ + HF + H₂O", "free_energy_at_25_C_kJ_per_mol": {"ωB97M-V": 41.0, "PBE0-D3(BJ)": 48.9, "r²SCAN-D4": 38.6, "LC-ωPBE-D3(BJ)": 51.1, "CCSD(T)": 41.9, "ωB97M-V in C-PCM": 41.5}, "energy_without_thermal_terms_by_ωB97M-V_kJ_per_mol": -24.0, "centre": "Si2", "centre's_charge": 1.82, "centre's_neighbours": [{"atoms": "Si2–O5", "group": "O(Si), which leaves", "length_ang": 1.836, "bond_order": 0.45, "charge": -0.97, "hydrogen_bonds_accepted": 1}, {"atoms": "Si2–C1", "group": "CH₃", "length_ang": 1.872, "bond_order": 0.76, "charge": -0.93, "angle_from_the_leaving_atom": 92}, {"atoms": "Si2–O3", "group": "OH", "length_ang": 1.697, "bond_order": 0.67, "charge": -0.88, "hydrogen_bonds_accepted": 1, "angle_from_the_leaving_atom": 88}, {"atoms": "Si2–O4", "group": "OH", "length_ang": 1.686, "bond_order": 0.7, "charge": -0.9, "hydrogen_bonds_accepted": 0, "angle_from_the_leaving_atom": 87}, {"atoms": "Si2–F7", "group": "F", "length_ang": 1.761, "bond_order": 0.47, "charge": -0.67, "hydrogen_bonds_accepted": 0, "angle_from_the_leaving_atom": 174}]}, {"point": "saddle 2", "what": "Between the two ends of its descents, Si2–O5 breaks and H18 moves from F8 to O5.", "unstable_mode_per_cm": "87i", "that_mode_mostly_changes": ["Si2–O5"], "free_energy_at_25_C_kJ_per_mol": {"ωB97M-V": 51.5, "PBE0-D3(BJ)": 59.2, "r²SCAN-D4": 47.7, "LC-ωPBE-D3(BJ)": 62.0, "CCSD(T)": 56.1, "ωB97M-V in C-PCM": 51.0}, "energy_without_thermal_terms_by_ωB97M-V_kJ_per_mol": -15.8, "centre": "Si2", "centre's_charge": 1.84, "centre's_neighbours": [{"atoms": "Si2–O5", "group": "OH(Si), which leaves", "length_ang": 2.185, "bond_order": 0.23, "charge": -0.9, "hydrogen_bonds_accepted": 0}, {"atoms": "Si2–C1", "group": "CH₃", "length_ang": 1.858, "bond_order": 0.78, "charge": -0.94, "angle_from_the_leaving_atom": 85}, {"atoms": "Si2–O3", "group": "OH", "length_ang": 1.648, "bond_order": 0.77, "charge": -0.93, "hydrogen_bonds_accepted": 0, "angle_from_the_leaving_atom": 87}, {"atoms": "Si2–O4", "group": "OH", "length_ang": 1.67, "bond_order": 0.71, "charge": -0.9, "hydrogen_bonds_accepted": 0, "angle_from_the_leaving_atom": 79}, {"atoms": "Si2–F7", "group": "F", "length_ang": 1.686, "bond_order": 0.53, "charge": -0.64, "hydrogen_bonds_accepted": 0, "angle_from_the_leaving_atom": 174}], "other_changing_bonds": [{"atoms": "O5–H18", "length_ang": 1.06, "bond_order": 0.59}, {"atoms": "F8–H18", "length_ang": 1.356, "bond_order": 0.24}]}, {"point": "the products' complex", "molecules": "SiCH₅O₂F + SiH₄O + F⁻ + H₂O", "free_energy_at_25_C_kJ_per_mol": {"ωB97M-V": 6.1, "PBE0-D3(BJ)": 5.9, "r²SCAN-D4": -2.1, "LC-ωPBE-D3(BJ)": 13.7, "CCSD(T)": 7.6, "ωB97M-V in C-PCM": 8.5}, "energy_without_thermal_terms_by_ωB97M-V_kJ_per_mol": -56.4, "centre": "Si2", "centre's_charge": 1.88, "centre's_neighbours": [{"atoms": "Si2–O5", "group": "OH(Si), which leaves", "length_ang": 4.605, "bond_order": 0, "charge": -0.96, "hydrogen_bonds_accepted": 0}, {"atoms": "Si2–C1", "group": "CH₃", "length_ang": 1.838, "bond_order": 0.81, "charge": -0.94}, {"atoms": "Si2–O3", "group": "OH", "length_ang": 1.631, "bond_order": 0.79, "charge": -0.94, "hydrogen_bonds_accepted": 0}, {"atoms": "Si2–O4", "group": "OH", "length_ang": 1.625, "bond_order": 0.8, "charge": -0.95, "hydrogen_bonds_accepted": 0}, {"atoms": "Si2–F7", "group": "F", "length_ang": 1.638, "bond_order": 0.59, "charge": -0.6, "hydrogen_bonds_accepted": 0}]}], "barrier": {"at_25_C_kJ_per_mol": {"ωB97M-V": 52.6, "PBE0-D3(BJ)": 59.2, "r²SCAN-D4": 49.8, "LC-ωPBE-D3(BJ)": 62.0, "CCSD(T)": 56.2, "ωB97M-V in C-PCM": 55.4}, "range_over_the_methods_kJ_per_mol": 12.2, "that_range_as_percent_of_ωB97M-V's_barrier": 23, "by_ωB97M-V_it_runs": "from the separate reactants to saddle 1", "its_parts_by_ωB97M-V_kJ_per_mol": {"energy_in_a_vacuum": -83.5, "the_continuum": 77.6, "zero_point_energy": 11.0, "thermal_enthalpy": -1.2, "minus_T_times_entropy": 48.7}, "the_same_rise_by_the_structures'_B3LYP-D4_kJ_per_mol": 67.3}, "rates": [{"celsius": 25, "barrier_by_ωB97M-V_kJ_per_mol": 52.6, "log10_of_the_rate_per_second_with_1_mol_per_L_of_etchant": {"ωB97M-V": 3.6, "PBE0-D3(BJ)": 2.4, "r²SCAN-D4": 4.1, "LC-ωPBE-D3(BJ)": 1.9, "CCSD(T)": 3.0, "ωB97M-V in C-PCM": 3.1}, "log10_of_the_dilute_rate_constant_from_the_separate_reactants_by_ωB97M-V_L_per_mol_s": 3.6}, {"celsius": 80, "barrier_by_ωB97M-V_kJ_per_mol": 61.9, "log10_of_the_rate_per_second_with_1_mol_per_L_of_etchant": {"ωB97M-V": 3.7, "PBE0-D3(BJ)": 2.6, "r²SCAN-D4": 4.1, "LC-ωPBE-D3(BJ)": 2.2, "CCSD(T)": 3.0, "ωB97M-V in C-PCM": 3.3}}], "net_reaction": {"about": "That bond's reaction with the neutral reagent, between separate molecules in the continuum with no explicit water, each at 1 mol/L but for water, which is pure. Against eight measured equilibria, ωB97M-V's net reactions are 28 kJ/mol (109%) too favourable for the four in which HF replaces a borate's OH, and 6 (47%) off on average for the rest. Against the NBS tables (Wagman et al., J. Phys. Chem. Ref. Data 11, Suppl. 2, 1982), ωB97M-V in SMD hydrates a lone HF 14 kJ/mol (43%) too weakly, and a water 4 kJ/mol (16%) too strongly, which by itself makes the side with HF too high.", "smiles": "C[Si](O)(O)O[SiH3] + F >> C[Si](O)(O)F + O[SiH3]", "free_energy_at_25_C_kJ_per_mol": {"ωB97M-V": -34.7, "PBE0-D3(BJ)": -32.7, "r²SCAN-D4": -36.9, "LC-ωPBE-D3(BJ)": -32.0, "CCSD(T)": -32.4, "ωB97M-V in C-PCM": -31.3}, "energy_without_thermal_terms_by_ωB97M-V_kJ_per_mol": -27.6}, "other_saddles_or_held_points": {"about": "These are the structures' own B3LYP-D4 energies, with no thermal terms, above the reactants' complex. None is on the paths above.", "list": [{"between": ["the products' complex", "an adduct"], "is_a_saddle": true, "energy_kJ_per_mol": 52.0, "changing_bonds_ang": ["Si–O 2.18"]}]}, "starts_in_the_search": 10178, "series": ["Si–OSiH₃, with OH or CH₃ on the centre, in which what changes is the number of CH₃ groups on the centre", "Si(OH)₂R–OSiH₃, in which what changes is the group R on the centre", "Si(CH₃)(OH)₂–OSiH₃ with each etchant"], "structures_ang": {"the separate cluster": ["C -0.397 -0.706 -1.971", "Si 0.187 -0.639 -0.228", "O 1.637 -1.423 -0.179", "O -0.876 -1.294 0.856", "O 0.368 0.902 0.288", "Si 0.000 2.008 1.450", "H -0.552 -1.749 -2.290", "H -1.351 -0.166 -2.078", "H 0.341 -0.245 -2.646", "H 2.095 -1.509 0.671", "H -1.137 -2.221 0.750", "H 0.542 1.575 2.761", "H 0.614 3.298 1.059", "H -1.471 2.168 1.558"], "the reactants' complex": ["C 1.583 1.688 2.020", "Si 0.584 0.467 1.068", "O -0.490 -0.239 2.088", "O 1.608 -0.620 0.383", "O -0.283 1.198 -0.129", "Si -0.505 1.429 -1.738", "F -2.031 -2.465 -0.947", "F -2.558 -1.448 1.028", "O 0.556 -2.256 -1.485", "H 2.129 1.193 2.839", "H 2.319 2.183 1.367", "H 0.934 2.462 2.460", "H -2.298 -1.962 0.030", "H 1.241 -1.239 -0.304", "H -0.766 2.868 -1.979", "H 0.700 1.014 -2.498", "H -1.670 0.638 -2.203", "H -1.276 -0.704 1.700", "H -0.418 -2.331 -1.325", "H 0.640 -1.876 -2.373"], "saddle 1": ["C 0.313 -1.609 0.410", "Si 0.552 0.220 0.142", "O -0.390 0.986 -1.010", "O 1.149 1.157 1.394", "O 1.984 0.222 -0.774", "Si 3.226 1.250 -1.026", "F -4.071 -0.127 -1.467", "F -1.233 0.412 1.299", "O -3.256 -0.946 0.672", "H -0.652 -1.943 -0.002", "H 0.308 -1.846 1.485", "H 1.114 -2.191 -0.070", "H -2.431 -0.420 0.942", "H 0.462 1.331 2.054", "H 3.943 0.831 -2.257", "H 4.193 1.228 0.104", "H 2.763 2.652 -1.208", "H -1.292 1.136 -0.690", "H -3.722 -0.477 -0.586", "H -2.961 -1.866 0.588"], "intermediate 1": ["C 1.734 0.771 1.075", "Si 0.950 0.352 -0.573", "O 0.661 -1.271 -0.976", "O 0.449 1.566 -1.630", "O -0.739 0.401 0.146", "Si -2.129 0.855 -0.622", "F 2.494 0.260 -1.415", "F -1.094 -0.620 2.294", "O -0.690 -2.978 0.723", "H 1.594 -0.065 1.780", "H 2.813 0.968 0.994", "H 1.247 1.651 1.523", "H 1.415 -1.680 -1.426", "H 1.108 1.779 -2.305", "H -2.239 0.258 -1.975", "H -2.263 2.328 -0.726", "H -3.256 0.351 0.206", "H -0.923 -0.167 1.386", "H -0.925 -2.357 1.435", "H -0.207 -2.403 0.084"], "saddle 2": ["C 1.903 0.912 0.966", "Si 1.244 0.410 -0.697", "O 0.984 -1.185 -1.019", "O 0.427 1.537 -1.619", "O -0.706 0.422 0.289", "Si -2.101 0.899 -0.472", "F 2.671 0.488 -1.592", "F -0.973 -1.048 2.185", "O -0.883 -2.761 0.259", "H 1.544 0.236 1.756", "H 3.004 0.905 0.974", "H 1.561 1.928 1.219", "H 0.261 -1.682 -0.568", "H 0.906 1.826 -2.410", "H -2.233 0.284 -1.814", "H -2.180 2.373 -0.587", "H -3.236 0.433 0.369", "H -0.809 -0.190 1.148", "H -0.944 -2.207 1.089", "H -0.441 -3.580 0.525"], "the products' complex": ["C 0.193 -2.441 1.424", "Si -0.358 -1.675 -0.153", "O -1.693 -0.766 0.068", "O 0.848 -0.879 -0.897", "O 1.067 2.703 -0.079", "Si 1.340 1.925 1.346", "F -0.787 -2.903 -1.148", "F 0.431 1.304 -2.111", "O -2.122 1.184 -1.719", "H 0.497 -1.664 2.141", "H -0.619 -3.034 1.876", "H 1.052 -3.109 1.251", "H -1.921 -0.057 -0.597", "H 0.683 -0.036 -1.426", "H 1.585 2.978 2.362", "H 0.174 1.107 1.767", "H 2.530 1.037 1.279", "H 0.825 2.166 -0.894", "H -2.563 0.871 -2.523", "H -1.160 1.290 -1.966"]}, "run_times": ["search by a learned potential (OrbMol-v2) plus a model of solvation, 2 runs (14 to 20 atoms): 100 to 980 s each on 16 vCPUs (Intel Xeon).", "convergence of saddles, with the descents to their ends, by B3LYP-D4 in C-PCM water, in PySCF, 4 runs (20 atoms): 210 to 380 s each on 8 vCPUs (AMD EPYC).", "relaxation of the lowest candidates by B3LYP-D4 in C-PCM water, in PySCF, 3 runs (20 atoms): 203 to 294 s each on 8 vCPUs (AMD EPYC, Intel Xeon).", "vibrations by B3LYP-D4 in C-PCM water, in PySCF, 5 runs (20 atoms): 299 to 585 s each on 16 vCPUs (AMD EPYC).", "def2-TZVPD single points in PySCF, in four functionals in SMD water, and in ωB97M-V also in C-PCM and a vacuum, 11 runs (2 to 20 atoms): 11 to 518 s each on 4 vCPUs (AMD EPYC, Intel Xeon).", "relaxation of the lowest candidates by B3LYP-D4 in C-PCM water, in PySCF, 5 runs (2 to 14 atoms): 12 to 193 s each on 4 vCPUs (AMD EPYC).", "vibrations by B3LYP-D4 in C-PCM water, in PySCF, 5 runs (2 to 14 atoms): 7 to 393 s each on 4 vCPUs (AMD EPYC, Intel Xeon).", "search by a learned potential (OrbMol-v2) plus a model of solvation, 4 runs (2 to 10 atoms): 11 to 308 s each on 4 vCPUs (AMD EPYC)."]}